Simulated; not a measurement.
{"formula": "Ho2FeGa8", "space_group": "P4/mmm", "property": "phonon-limited electrical resistivity", "method": {"name": "An attempt at harmonic phonons and their coupling to each spin's electrons by linear response in PBEsol, without spin–orbit coupling", "program": "our DFT code", "known_error": "It leaves out magnons and disorder of the spins, and in our tests it gave 0.24 to 0.79 times the measured resistivities of seven magnets that are ordered at 300 K, and Fe's current a polarisation of 21%, against 77% measured in a film (arXiv:2412.20531), but no crystal in those tests has 4f moments."}, "notes": ["It's in PBEsol since we don't run r²SCAN's linear response on magnets.", "The remaining notes are on the crystal's structure and ground state.", "Ho is calculated as trivalent, with its 4f electrons held in the core, so their moment and levels are left out. Its PAW file is pslibrary's, regenerated with an added f projector that was set by agreement with VASP.", "r²SCAN puts the magnetic metals Cr, Fe and Co too low in energy beside many of their compounds, so one that has been made can seem unstable, most of all where that element is among its competing phases.", "r²SCAN can give a metal moments that are too large, or that the real one lacks, and can choose the wrong order."], "structure": {"cell": {"a": 4.199, "c": 11.056}, "sites": [["Ho", "2g", 0, 0, 0.3079], ["Fe", "1a", 0, 0, 0], ["Ga", "2e", 0, 0.5, 0.5], ["Ga", "2h", 0.5, 0.5, 0.3063], ["Ga", "4i", 0, 0.5, 0.1179]], "relaxed_in": "r²SCAN", "starting_structure": "a calculated one from the Materials Project"}, "values": {"resistivity_300K_microohm_cm": null}, "ground_state": {"method": "r²SCAN", "program": "our DFT code", "energy_above_hull_meV_per_atom": 13, "magnetic_order_without_4f_moments": "antiferromagnetic"}, "notes_on_the_results": {"notes": ["No value is given. PBEsol loses its moments, so the response would be of another state than the ground state's. Either state may be the real one."]}, "run_times": {"this_property": ["Our DFT code, PBEsol single point, 2 runs (22 atoms): 18 s (25 k-points, spin-polarised) and 39 s (243 k-points) on 4 vCPUs (Intel Xeon).", "Our DFT code, PBEsol single point (22 atoms, 243 k-points, spin-polarised): 30 s on 16 vCPUs (Intel Xeon).", "Our DFT code, PBEsol relaxation (22 atoms, 100 k-points, spin-polarised, 6 steps): 78 s on 16 vCPUs (Intel Xeon).", "Together these used 33 vCPU-minutes."]}}